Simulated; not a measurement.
{"formula": "YSi3", "space_group": "I4/mmm", "property": "surface energy and work function", "of": {"face": "(1 0 1)", "termination": "2 Si, with Si at 0.57 Å beneath it as cut"}, "method": {"name": "r²SCAN on a slab", "program": "dft", "known_error": "In our r²SCAN tests, work functions were 0.2 eV too low on average and up to 0.7 (37 faces of 16 crystals), and five elements' mean surface energies within 21% of measurement; compounds' are untested."}, "notes": ["The surface stress is rough: in our test on one face of a metal, it went from 0.8 to 1.9 N/m with the mesh and the thickness.", "The cut breaks 21.3 Y–Si (2.98 to 3.05 Å) and 10.6 Si–Si (2.47 to 2.70 Å) bonds per nm², for the two new faces together.", "The slab is bare and stoichiometric. A learned potential (PET-OMat) chose its cut and starting positions, from which r²SCAN relaxed it. A reconstruction may have been missed, and no other thickness was tried.", "The remaining notes are on the crystal's structure and ground state.", "A real form can lie above another if it is made at high pressure or temperature. DFT can also misrank two forms, as r²SCAN puts rutile above anatase, and hcp Co above bcc."], "caution": "The crystal's structure or ground state is in some doubt; see the notes after the results.", "values": {"surface_energy_J_per_m2": 0.89, "work_function_eV": 4.42, "tensile_surface_stress_averaged_over_directions_N_per_m": 1.8, "outer_atoms_move_out_from_slab_middle_A": {"Si": -0.12}}, "structure": {"cell": {"a": 7.213, "c": 10.865}, "sites": [["Y", "4d", 0, 0.5, 0.25], ["Y", "4e", 0, 0, 0.1707], ["Si", "8i", 0.3287, 0, 0], ["Si", "16m", 0.187, 0.187, 0.3896]], "relaxed_in": "r²SCAN", "starting_structure": "a calculated one from the Materials Project", "slab": {"atoms": 32, "thickness_A": 12.0, "surface_cell": {"a": 7.21, "b": 7.45, "gamma": 118.9}}}, "ground_state": {"method": "r²SCAN", "program": "dft", "energy_above_hull_meV_per_atom": 161, "magnetic_order": "none"}, "notes_on_the_results": {"notes": ["Another cut of this face gives 0.89 J/m².", "The remaining notes are on the crystal's structure and ground state.", "Another structure of this formula, one built by analogy with a form of YGe₃, in space group Cmcm, lies 19 meV per atom below the crystal."]}, "run_times": {"this_property": ["The learned potential PET-OMat, first guess at the structure, which DFT may not use (16 atoms): 7 s on 4 vCPUs (Intel Xeon).", "The learned potential PET-OMat, screening and relaxations of candidate slabs, 4 runs (at most 112 atoms): from 54 s (1 face) to 2.6 min (12 faces) on 16 vCPUs, summing to 6.3 min.", "r²SCAN relaxation in a fixed cell, 6 runs (cell with vacuum): from 17 s (32 atoms, 25 k-points, 5 steps) to 47 s (64 atoms, 15 k-points, 6 steps) on 16 vCPUs (AMD EPYC), summing to 2.5 min.", "r²SCAN single point, 10 runs: from 17 s (16 atoms, 768 k-points) to 65 s (32 atoms, 440 k-points) on 16 vCPUs (AMD EPYC), summing to 4.9 min.", "Together these used 3.7 vCPU-hours.", "These runs were for 6 cuts of its faces together."]}}